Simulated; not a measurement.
{"conductor": "Al3Sc (L12)", "space_group": "Pm-3m (221)", "shape": "a free-standing wire along [111]", "atoms_in_the_bare_cut's_repeat": "Al42Sc14", "nominal_diameter_nm_at_r²SCAN's_lattice": 1.31, "series": ["The wires of Al3Sc (L12) along [111]", "Conductors' bare wires of about 1.25 nm in diameter"], "about": "The ballistic conductance counts the channels that are open along the current, with the atoms at rest. It's the most that this perfect periodic structure could pass, with ideal contacts, and isn't a resistivity: a real line conducts far less once it's longer than a mean free path, and roughness can scatter its surface's states most.", "method": "Plane-wave PAW DFT in VASP, in r²SCAN, PBEsol and RPBE, at 450 eV, with the datasets Al and Sc_sv, about 11 Å of vacuum and no dipole correction. The structure is r²SCAN's, and in PBEsol and RPBE it's scaled evenly to that method's own bulk volume, without being relaxed again. The self-consistent run, which gives the work function, has a Gaussian smearing of 0.06 eV, and k-points that span 60 Å or more. In its fixed potential we took the bands and their slopes at 27 k-points in r²SCAN, on a mesh that is 3 times as fine near the Fermi level. Our own script then continued each level linearly across its cell of that mesh, found the chemical potential at 300 K, and averaged the number of open channels over the electrons' energies. The bulk's values are calculated likewise, along the same direction. The nominal diameter and cross-section are those of a cylinder that holds the conductor's atoms at the bulk's mean volume for an atom. The excess energy is at 0 K, over as much of the bulk crystal as its atoms make. 1 fΩ m² is 10⁻¹⁵ Ω m², and one quantum is 77.5 µS.", "structure_found_by": "Of the round cuts of about this diameter through the crystal, we took the one that breaks the fewest bonds for its girth and keeps near the formula, by a count of bonds and not by DFT. It keeps r²SCAN's bulk lattice along its axis, in the shortest repeat. PBEsol relaxed all its atoms, both as cut and from a shaken start with no symmetry. The shaken one ended no lower, to within 14 meV, so r²SCAN then relaxed the other. Longer repeats and other packings weren't searched, so it needn't be the lowest form, and a real wire might reconstruct or break up. r²SCAN's relaxation has 0.1 eV of smearing, and k-points that span 40 Å or more. With those it also tried a start with parallel moments and one with mixed signs. No moment of 0.1 μB stayed that lowers the cell by 3 meV, so the final runs start with no spin.", "tests": "Our sums gave free electrons' exact conductance within 1% in one, two and three dimensions, but they can miscount at a node or a small gap, usually upwards, unless the mesh there is very fine. Several metals' bulk conductances are within about 1% of those that a second code, our DFT code, gave by another method, and CoSi's and CuAl2's within 3%. A finer mesh moved most tested bulks' by at most about 1%. In six wires, of Cu, Ru, Mo, NiAl, CoSi and NbAs, a cutoff of 600 eV, 5 Å more vacuum or denser k-points in the self-consistent run moved r²SCAN's conductance by at most 1.3%, its excess energy by 0.2% and its work function by 0.09 eV (2%). Two other settings matter more. ", "lab_check": "The conductance hasn't been checked against measurements. The work functions missed our check, on 24 clean faces of ten elements, in films of 1.5 nm or more, against Derry, Kern and Worth's recommended values (as arXiv:1902.07811 quotes them). On average r²SCAN's were 0.28 eV (5.9%) off, PBEsol's 0.20 eV (4.2%) and RPBE's 0.41 eV (8.7%), mostly too low, where our mark was 5%. Their changes between faces were 38 to 43% off, against a mark of 35%, though about 89% had the right sign.", "results": {"r²SCAN": {"ballistic_conductance_along": {"[111]": {"in_quanta_of_2e2_over_h": 3.38, "per_area_of_the_cross_section_per_fOhm_m2": 0.194, "the_bulk's_per_fOhm_m2": 0.546, "over_the_bulk's": 0.355, "quanta_with_the_chemical_potential_shifted_by_eV": {"-0.2": 4.24, "-0.1": 4.37, "+0.1": 2.99, "+0.2": 2.07}, "conductivity_over_the_bulk's_if_all_states_had_one_lifetime": 0.0999}}, "density_of_states_at_the_chemical_potential_per_eV_and_atom_of_the_conductor": 0.337, "the_bulk's_density_of_states": 0.291, "work_function_eV": 3.84, "excess_energy_eV_per_atom": 0.532, "excess_energy_per_nominal_surface_J_m2": 1.64}, "PBEsol": {"lengths_scaled_by": 0.9967, "ballistic_conductance_along": {"[111]": {"in_quanta_of_2e2_over_h": 3.51, "per_area_of_the_cross_section_per_fOhm_m2": 0.203, "the_bulk's_per_fOhm_m2": 0.55, "over_the_bulk's": 0.369, "quanta_with_the_chemical_potential_shifted_by_eV": {"-0.2": 4.37, "-0.1": 4.37, "+0.1": 3.04, "+0.2": 2.23}, "conductivity_over_the_bulk's_if_all_states_had_one_lifetime": 0.1}}, "density_of_states_at_the_chemical_potential_per_eV_and_atom_of_the_conductor": 0.387, "the_bulk's_density_of_states": 0.31, "work_function_eV": 3.83, "excess_energy_eV_per_atom": 0.55, "excess_energy_per_nominal_surface_J_m2": 1.7}, "RPBE": {"lengths_scaled_by": 1.0122, "ballistic_conductance_along": {"[111]": {"in_quanta_of_2e2_over_h": 3.53, "per_area_of_the_cross_section_per_fOhm_m2": 0.198, "the_bulk's_per_fOhm_m2": 0.535, "over_the_bulk's": 0.37, "quanta_with_the_chemical_potential_shifted_by_eV": {"-0.2": 4.36, "-0.1": 4.44, "+0.1": 3.11, "+0.2": 2.17}, "conductivity_over_the_bulk's_if_all_states_had_one_lifetime": 0.102}}, "density_of_states_at_the_chemical_potential_per_eV_and_atom_of_the_conductor": 0.397, "the_bulk's_density_of_states": 0.328, "work_function_eV": 3.72, "excess_energy_eV_per_atom": 0.458, "excess_energy_per_nominal_surface_J_m2": 1.38}}, "agreement_on_the_conductance_per_area": {"[111]": {"range_across_methods_as_percent_of_their_mean": 4, "it_is": "below the bulk's in every method"}}, "inside_the_wire": {"about": "In r²SCAN. The shares of the conductance along [111] weigh each state by its projections on the atoms' spheres, which favour d orbitals.", "a_bond_joins_atoms_of_the_ideal_cut_within_A": 3.47, "percent_of_the_bulk's_bonds_lost": 22, "mean_change_in_a_bond's_length_percent": -0.6, "widest_distance_across_between_nuclei_A": 12.4, "percent_of_atoms_that_lost_a_bond": 66, "percent_of_the_conductance_on_those": 76}, "structure_in_r²SCAN": {"repeat_A": [[7.0782, 0.0, 0.0]], "currents'_directions": {"[111]": [1.0, 0.0, 0.0]}, "atoms_A": [["Al", 2.359, 5.924, 10.438], ["Al", -0.008, 7.568, 10.444], ["Sc", 4.738, 6.755, 8.992], ["Al", 4.704, 6.763, 11.879], ["Al", -0.002, 5.068, 8.986], ["Sc", -0.026, 5.085, 11.867], ["Al", 4.713, 4.254, 10.423], ["Sc", 2.332, 8.395, 11.819], ["Al", 2.395, 8.398, 8.98], ["Al", 2.336, 5.93, 13.284], ["Al", 2.391, 5.903, 7.566], ["Al", 4.719, 9.236, 10.45], ["Sc", 2.356, 3.489, 9.03], ["Al", 2.338, 3.446, 11.864], ["Al", 0.001, 7.549, 13.358], ["Al", 0.06, 7.505, 7.597], ["Al", 4.712, 4.262, 7.519], ["Al", 4.654, 4.307, 13.231], ["Al", 0.007, 2.573, 10.458], ["Al", -0.033, 10.049, 11.912], ["Sc", 0.04, 10.005, 9.003], ["Al", 4.642, 9.274, 13.353], ["Al", 4.798, 9.396, 7.417], ["Sc", 4.707, 6.799, 14.762], ["Al", 4.766, 6.699, 5.919], ["Sc", 0.018, 5.001, 6.113], ["Al", -0.042, 5.113, 14.917], ["Al", 0.064, 2.54, 7.524], ["Al", -0.033, 2.436, 13.382], ["Sc", 4.711, 1.742, 11.822], ["Al", 4.658, 1.7, 8.982], ["Al", 2.359, 11.125, 10.382], ["Sc", 2.449, 8.392, 6.097], ["Al", 2.282, 8.42, 14.801], ["Sc", 2.296, 3.434, 14.751], ["Al", 2.435, 3.375, 6.066], ["Al", 2.299, 0.88, 10.434], ["Al", 2.495, 10.768, 7.63], ["Al", 2.348, 10.879, 13.4], ["Al", 4.709, 11.621, 9.143], ["Sc", 4.708, 11.723, 12.016], ["Al", 2.278, 5.985, 16.03], ["Al", 2.438, 5.828, 4.824], ["Sc", -0.084, 10.069, 14.716], ["Al", 0.066, 9.858, 6.168], ["Al", 0.076, 7.626, 16.114], ["Al", 0.058, 7.523, 4.851], ["Al", 2.287, 1.047, 13.19], ["Al", 2.366, 0.892, 7.541], ["Al", 4.639, 4.17, 4.77], ["Al", 4.694, 4.256, 15.985], ["Sc", 4.785, 1.724, 6.183], ["Al", 4.681, 1.936, 14.637], ["Sc", -0.048, 0.139, 8.954], ["Al", 0.095, 0.155, 11.774], ["Al", -0.016, 12.408, 10.648]]}, "run_times": ["r²SCAN relaxation of a bulk crystal, in VASP (4 atoms): 21 s on 16 vCPUs (AMD EPYC).", "r²SCAN bands of a bulk crystal, in VASP (4 atoms): 249 s on 32 vCPUs (Intel Xeon).", "PBEsol relaxation of a bulk crystal, in VASP, 2 runs (4 atoms): 11 to 19 s each on 16 vCPUs (AMD EPYC).", "PBEsol bands of a bulk crystal, in VASP (4 atoms): 132 s on 32 vCPUs (AMD EPYC).", "RPBE relaxation of a bulk crystal, in VASP, 2 runs (4 atoms): 11 to 17 s each on 16 vCPUs (AMD EPYC).", "RPBE bands of a bulk crystal, in VASP (4 atoms): 50 s on 32 vCPUs (AMD EPYC).", "PBEsol relaxation of a wire, in VASP, 2 runs (56 atoms): 1,680 to 2,454 s each on 32 vCPUs (Intel Xeon).", "r²SCAN relaxation of a wire, in VASP (56 atoms): 2,339 s on 32 vCPUs (AMD EPYC).", "r²SCAN single point of a wire, in VASP, 2 runs (56 atoms): 1,653 to 2,622 s each on 32 vCPUs (AMD EPYC, Intel Xeon).", "r²SCAN bands of a wire, in VASP (56 atoms): 6,642 s on 32 vCPUs (Intel Xeon).", "r²SCAN single point of a bulk crystal, in VASP (4 atoms): 105 s on 16 vCPUs (AMD EPYC).", "PBEsol bands of a wire, in VASP (56 atoms): 6,784 s on 32 vCPUs (Intel Xeon).", "PBEsol single point of a bulk crystal, in VASP (4 atoms): 43 s on 16 vCPUs (AMD EPYC).", "RPBE bands of a wire, in VASP (56 atoms): 3,890 s on 32 vCPUs (AMD EPYC).", "RPBE single point of a bulk crystal, in VASP (4 atoms): 52 s on 16 vCPUs (AMD EPYC)."]}